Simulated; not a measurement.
{"formula": "GdFe2B2", "space_group": "I4/mmm", "property": "magnetic ground state among collinear orders", "method": {"name": "r²SCAN", "program": "dft", "known_error": "On metals of V to Ni other than oxides and halides in our tests, it told rightly whether a magnet has a net moment or is an antiferromagnet in 82 of 96, made strong magnets' net moments 14% too large on average, and gave moments to 13 of 22 that have no magnetic order. Its competing phases and elements may have used one too. Put on one zero, their energies agreed within 0.13 meV per atom in nine of ten, but about one magnetic run in fifty ended in another state."}, "notes": ["The moments are spins alone, and a site's is that within a sphere whose radius is about 0.4 of its atom's shortest bond.", "The polarisation is averaged over about 0.1 eV.", "Moments that are too large can reverse the polarisation's sign, as they do in iron.", "r²SCAN puts the magnetic metals Cr, Fe and Co too low in energy beside many of their compounds, so one that has been made can seem unstable, most of all where that element is among its competing phases.", "In our tests r²SCAN made most magnetic metals' net moments too large, a few by over half. A weak moment can be several times too large, and even a large one may not be real."], "caution": "Some of these results are doubtful; see the notes after them.", "structure": {"cell": {"a": 3.467, "c": 10.224}, "sites": [["Gd", "2a", 0, 0, 0], ["Fe", "4d", 0, 0.5, 0.25], ["B", "4e", 0, 0, 0.3593]], "relaxed_in": "r²SCAN", "starting_structure": "a calculated one from the Open Quantum Materials Database"}, "values": {"magnetic_order": "ferrimagnetic", "kind_of_order_is_decided_in_this_method": true, "net_moment_μB_per_formula_unit": 4.21, "magnetisation_T": 0.8, "site_moments_μB": {"Gd": 7.12, "Fe": -1.71, "B": 0.12}, "spin_polarisation_at_fermi_level_percent": 28, "list_of_orders": [{"order": "the ground state's order (spins opposed in none of the Fe–Fe pairs at 2.45 Å, none at 5.11 Å and all of the Fe–Gd pairs at 3.09 Å)", "energy_meV_per_magnetic_atom": -38}, {"order": "spins opposed in none of the Fe–Fe pairs at 2.45 Å, all at 5.11 Å and half of the Fe–Gd pairs at 3.09 Å", "energy_meV_per_magnetic_atom": -15.5}, {"order": "parallel spins", "energy_meV_per_magnetic_atom": 0}, {"order": "spins opposed in all of the Fe–Fe pairs at 2.45 Å, none at 5.11 Å and half of the Fe–Gd pairs at 3.09 Å", "energy_meV_per_magnetic_atom": 139}]}, "ground_state": {"method": "r²SCAN", "program": "dft", "energy_above_hull_meV_per_atom": 48}, "notes_on_the_results": {"notes": ["By their coarse meshes of k-points, the list's energies can be several meV off.", "One compound that might be among its lowest competing phases, Gd₂Fe₇B₇ (from the Materials Project, space group Pccn, with 128 atoms in its primitive cell), went uncalculated, so the energy above the hull may be too low.", "Learned potentials relaxed some other structures of this formula and put them higher, and DFT didn't calculate them, so one may still be lower.", "Spins are parallel out to 2.45 Å, and opposed in all of the Fe–Gd pairs at 3.09 Å and in none of the Fe–Fe pairs at 3.47 Å.", "This is the lowest state found from 20 collinear starts. The list's distances and energies, per Gd or Fe atom, are from rougher runs with fewer k-points, on one structure close to the final one. With the two compared states relaxed and with the full k-points, this state lies 36 meV per Gd or Fe atom below parallel spins. The list leaves out further states, from +152 up."]}}